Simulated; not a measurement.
{"formula": "Li2SrYF8", "space_group": "I-4", "property": "electric field gradients and quadrupole couplings", "method": {"name": "r²SCAN", "program": "dft", "known_error": "In our tests on 74 crystals, none a known magnet or with a U, 83 quadrupole couplings lay typically 10% from the measured ones, but small ones can be far off, and in four salts with nearly degenerate d orbitals Fe's Mössbauer splittings were mostly 1.6 to 3 times too large."}, "notes": ["The gradients are for atoms at rest. Vzz is the tensor's principal value of largest size. A coupling is the size of eQVzz/h, for the isotope's tabulated quadrupole moment Q (Stone, IAEA, INDC(NDS)-0833, 2021). A site's number counts its element's sites in the structure's order.", "The gradients are those of the magnetic state, whose order, uneven filling of the orbitals or slight distortion can give a site a gradient or an asymmetry that the structure's symmetry forbids. Where it makes a site's atoms differ, the largest is given. An NQR line leaves out the hyperfine field of that order, which would split it.", "The remaining notes are on the crystal's structure and ground state.", "r²SCAN can give a metal moments that are too large, or that the real one lacks, and can choose the wrong order."], "caution": "Some of these results are doubtful; see the notes after them.", "structure": {"cell": {"a": 5.226, "c": 11.35}, "sites": [["Li", "2a", 0, 0, 0], ["Li", "2c", 0, 0.5, 0.25], ["Sr", "2b", 0, 0, 0.5], ["Y", "2d", 0, 0.5, 0.75], ["F", "8g", 0.1306, 0.2744, 0.9122], ["F", "8g", 0.1634, 0.779, 0.321]], "relaxed_in": "r²SCAN", "starting_structure": "a calculated one from the Alexandria database"}, "values": {"sites": {"Li1": {"Vzz_1e21_V_per_m2": 0.02}, "Li2": {"Vzz_1e21_V_per_m2": 0.15, "asymmetry": 0.0, "Vzz_axis": "along c", "isotope": "7Li", "quadrupole_coupling_size_MHz": 0.147, "highest_NQR_line_MHz": 0.074}, "Sr": {"Vzz_1e21_V_per_m2": -5.02, "asymmetry": 0.0, "isotope": "87Sr", "quadrupole_coupling_size_MHz": 37.1, "highest_NQR_line_MHz": 6.18}, "Y": {"Vzz_1e21_V_per_m2": -3.54, "asymmetry": 0.0}, "F1": {"Vzz_1e21_V_per_m2": 3.52, "asymmetry": 0.67}, "F2": {"Vzz_1e21_V_per_m2": 3.14, "asymmetry": 0.91}}}, "ground_state": {"method": "r²SCAN", "program": "dft", "energy_above_hull_meV_per_atom": 92, "magnetic_order": "ferromagnetic", "kind_of_order_is_decided_in_this_method": false}, "notes_on_the_results": {"notes": ["At Sr, Y, F1 and F2, a coarser mesh of k-points may change the gradient by up to a quarter, or by 0.04 × 10²¹ V/m² where it is small.", "At Li1 the asymmetry comes out as 0.00, with Vzz along c, and 7Li's coupling and highest NQR line as 0.017 and 0.009 MHz. Only Vzz is given as a value, and it shows only that the gradient is near zero, since in a metal so small a one may be mostly the k-mesh's noise.", "Where the asymmetry is near 1, Vzz's sign and axis say little.", "The remaining notes are on the crystal's structure and ground state.", "The magnetic order is undecided, since a rougher run with opposed spins, which are slight within the atomic spheres, ended near or below parallel spins and wasn't followed up.", "The ground state's Fermi level lies less than 0.1 eV below a gap of about 8.5 eV, with 1 hole between them for every 12 atoms. The crystal's carriers and moments are those of holes in its anions' p bands. A functional without exact exchange spreads such holes too far, and so can a hybrid on the same symmetric structure. A real crystal would probably trap them, on single anions or in bonds between two, and not be a magnetic metal."]}, "run_times": {"this_property": ["r²SCAN single point with electric field gradients, 2 runs (12 atoms, spin-polarised): 35 s (600 k-points) and 90 s (1,152 k-points) on 16 vCPUs (Intel Xeon)."]}}